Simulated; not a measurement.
{"formula": "Mg2SnSiAs4", "space_group": "I-4", "property": "Raman spectrum", "method": {"name": "harmonic modes at Γ, from force constants by displacements in r²SCAN+rVV10, and Born charges and Raman tensors by perturbation theory in r²SCAN, with Placzek's formula for a powder's areas at 532 nm and 300 K, off resonance", "program": "The DFT code, with our own scripts for the modes, their symmetries and their areas", "known_error": "In our tests on 40 insulators, half of 110 measured Raman lines were met within 1.4%, and nine in ten within 7%; the line of largest area was the one that is measured strongest in 8 of 10 crystals (whose spectra we took from memory), and no efficiency was set against a measured one."}, "notes": ["Strongest means of largest area. Widths aren't calculated, and a narrow line may stand taller.", "Only a few kinds of bond are examined in naming a mode's motion, so it may also stretch others.", "The values leave out spin–orbit coupling.", "The remaining notes are on the crystal's structure and ground state.", "The gap in r²SCAN+rVV10 is typically 20 to 30% too narrow, by our tests."], "caution": "Some of these results are doubtful; see the notes after them.", "values": {"lines_allowed_by_symmetry": 15, "strongest_line_cm-1": 184, "strongest_line_percent_of_area": 29, "strongest_line_efficiency_1e-9_per_cm_per_sr": 2200, "total_efficiency_1e-9_per_cm_per_sr": 7700, "lines": [{"frequency_cm-1": 73, "symmetry": "E", "area_percent_of_strongest": 74, "kinetic_energy_and_motion": "As 66%, Mg 16%, Sn 16%"}, {"frequency_cm-1": 94, "symmetry": "B", "area_percent_of_strongest": 8, "kinetic_energy_and_motion": "As 48%, Sn 35%, Mg 18%"}, {"frequency_cm-1": 112, "symmetry": "E", "area_percent_of_strongest": 40, "kinetic_energy_and_motion": "As 64%, Sn 18%"}, {"frequency_cm-1": 127, "symmetry": "B", "area_percent_of_strongest": 13, "kinetic_energy_and_motion": "As 60%, Mg 28%"}, {"frequency_cm-1": 169, "symmetry": "A", "area_percent_of_strongest": "<1", "kinetic_energy_and_motion": "As 100%"}, {"frequency_cm-1": 184, "symmetry": "A", "area_percent_of_strongest": 100, "kinetic_energy_and_motion": "As 100%"}, {"frequency_cm-1": 213, "symmetry": "A", "area_percent_of_strongest": 12, "kinetic_energy_and_motion": "As 100%"}, {"frequency_cm-1": 219, "symmetry": "E", "area_percent_of_strongest": 21, "kinetic_energy_and_motion": "As 51%, Sn 41%"}, {"frequency_cm-1": 223, "symmetry": "B", "area_percent_of_strongest": 20, "kinetic_energy_and_motion": "As 55%, Sn 41%"}, {"frequency_cm-1": 268, "symmetry": "B", "area_percent_of_strongest": 8, "kinetic_energy_and_motion": "Mg 65%, As 35%"}, {"frequency_cm-1": 276, "symmetry": "E", "area_percent_of_strongest": 10, "kinetic_energy_and_motion": "Mg 82%, As 16%"}, {"frequency_cm-1": 289, "symmetry": "E", "area_percent_of_strongest": 18, "kinetic_energy_and_motion": "Mg 76%, As 23%"}, {"frequency_cm-1": 304, "symmetry": "B", "area_percent_of_strongest": 6, "kinetic_energy_and_motion": "Mg 74%, As 26%"}, {"frequency_cm-1": 374, "symmetry": "B", "area_percent_of_strongest": 8, "kinetic_energy_and_motion": "Si 82%, As 15%; stretches Si–As"}, {"frequency_cm-1": 384, "symmetry": "E", "area_percent_of_strongest": 9, "kinetic_energy_and_motion": "Si 81%, As 19%; stretches Si–As"}], "optical_modes_by_where_symmetry_allows_them": {"Raman": "3A", "Raman and infrared": "6B + 6E"}, "mean_electronic_permittivity": 9.17}, "structure": {"cell": {"a": 5.979, "c": 11.294}, "sites": [["Mg", "2a", 0, 0, 0], ["Mg", "2c", 0, 0.5, 0.25], ["Sn", "2b", 0, 0, 0.5], ["Si", "2d", 0, 0.5, 0.75], ["As", "8g", 0.2297, 0.268, 0.8665]], "relaxed_in": "r²SCAN+rVV10", "starting_structure": "a calculated one from the Open Quantum Materials Database"}, "ground_state": {"method": "r²SCAN+rVV10", "program": "dft", "energy_above_hull_meV_per_atom": 3, "magnetic_order": "none"}, "notes_on_the_results": {"notes": ["The line at 73 cm⁻¹ is 74% as strong as the strongest, so the calculation's error could make them change places.", "In the vibration at 184 cm⁻¹, with the largest move of an atom taken as 0.1 Å, the first-order changes of length include +0.05 Å for Mg–As (2.59 to 2.63 Å long) and −0.09 Å for Sn–As (2.61 Å long).", "With a least direct gap of only 1.59 eV in r²SCAN+rVV10, the Raman strengths are rough, and in our test a gap of 1.2 eV gave ZnO the wrong strongest line. They grow fast as a gap narrows, so any error in the gap shows in them, and a laser of 2.33 eV that is near the real gap, or above it, gives other strengths, by resonance.", "Polar modes are given at their transverse frequencies, with only the Raman area that is scattered within about 15 cm⁻¹ of those. Their longitudinal and oblique waves scatter at other frequencies, up to 397 cm⁻¹, and are left out of the lines, the total and the shares.", "A separate calculation of its harmonic spectrum, by frozen waves, found no imaginary mode at its own wavevectors."]}, "run_times": {"this_property": ["r²SCAN+rVV10 finite-difference Γ-point phonons with their ground state (8 atoms, 75 k-points): 38 s on 16 vCPUs (AMD EPYC).", "r²SCAN DFPT permittivity and Born charges with their ground state (8 atoms, 75 k-points, 7×7×7 k-mesh for the density and further k-points of its own for the field's response): 33 s on 16 vCPUs (AMD EPYC).", "r²SCAN DFPT Raman tensors and χ⁽²⁾ with their ground state (8 atoms, 4×4×4 k-mesh, 9×9×9 k-mesh for the density and further k-points of its own for the field's response): 9.6 min on 16 vCPUs (AMD EPYC).", "Together these used 2.9 vCPU-hours."]}}